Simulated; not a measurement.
{"formula": "Sr7H12Br2", "space_group": "P-6", "property": "Bader charges", "method": {"name": "r²SCAN, with Bader's analysis of the density", "program": "our DFT code", "known_error": "In our tests on over 100 crystals, our DFT code's and VASP's mean charges of an element differed by 0.01 e in the median, and by about 0.3 e at most, in perchlorates, where our DFT code's match a calculation with all the electrons."}, "notes": ["A Bader charge is not an oxidation state: in a salt it's usually smaller, and in an alloy it also counts how the atoms share the space.", "Our own script averages the atoms' charges, and gives any maximum of the density on a bond between two like atoms of a non-metal or metalloid to those atoms.", "The remaining notes are on the crystal's structure and ground state.", "The gap in r²SCAN is typically 20 to 30% too narrow, by our tests."], "structure": {"cell": {"a": 10.047, "c": 4.003}, "sites": [["Sr", "1a", 0, 0, 0], ["Sr", "3j", 0.4079, 0.1001, 0], ["Sr", "3k", 0.1098, 0.7169, 0.5], ["H", "3j", 0.121, 0.2746, 0], ["H", "3j", 0.4236, 0.3622, 0], ["H", "3k", 0.0501, 0.4396, 0.5], ["H", "3k", 0.2135, 0.1088, 0.5], ["Br", "1c", "1/3", "2/3", 0], ["Br", "1f", "2/3", "1/3", 0.5]], "relaxed_in": "r²SCAN", "starting_structure": "a calculated one from the Materials Project"}, "values": {"mean_charges_e": {"Sr": 1.51, "H": -0.74, "Br": -0.82}, "mean_basin_volumes_Å3": {"Sr": 18.9, "H": 12.6, "Br": 33.2}}, "ground_state": {"method": "r²SCAN", "program": "our DFT code", "energy_above_hull_meV_per_atom": 0, "magnetic_order": "none"}, "run_times": {"this_property": ["Our DFT code, r²SCAN single point with Bader charges (21 atoms, 144 k-points): 16 s on 4 vCPUs (AMD EPYC)."]}}